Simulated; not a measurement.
{"formula": "Hf2NbGe2", "space_group": "P4/mbm", "property": "Bader charges", "method": {"name": "r²SCAN, with Bader's analysis of the density", "program": "our DFT code", "known_error": "In our tests on over 100 crystals, our DFT code's and VASP's mean charges of an element differed by 0.01 e in the median, and by about 0.3 e at most, in perchlorates, where our DFT code's match a calculation with all the electrons."}, "notes": ["A Bader charge is not an oxidation state: in a salt it's usually smaller, and in an alloy it also counts how the atoms share the space.", "Our own script averages the atoms' charges, and gives any maximum of the density on a bond between two like atoms of a non-metal or metalloid to those atoms.", "Electrons between the atoms, as in an electride, count as an atom's unless the density has a maximum there.", "The values leave out spin–orbit coupling."], "structure": {"cell": {"a": 6.933, "c": 3.744}, "sites": [["Hf", "4g", 0.1735, 0.6735, 0], ["Nb", "2b", 0, 0, 0.5], ["Ge", "4h", 0.3703, 0.8703, 0.5]], "relaxed_in": "r²SCAN", "starting_structure": "a calculated one from the Alexandria database"}, "values": {"mean_charges_e": {"Hf": 1.35, "Nb": 0.34, "Ge": -1.52}, "mean_basin_volumes_Å3": {"Hf": 15.0, "Nb": 19.0, "Ge": 20.5}}, "ground_state": {"method": "r²SCAN", "program": "our DFT code", "energy_above_hull_meV_per_atom": 0, "magnetic_order": "none"}, "run_times": {"this_property": ["Our DFT code, r²SCAN single point with Bader charges (10 atoms, 450 k-points): 38 s on 4 vCPUs (AMD EPYC)."]}}